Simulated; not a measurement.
{"formula": "Cs2LiAmCl6", "space_group": "Fm-3m", "property": "refractive index and optical absorption", "method": {"name": "r²SCAN+rVV10 by independent particles, moved to HSE06's gap, without excitons, local fields, phonons or spin–orbit coupling", "program": "dft", "known_error": "We have no test on magnets, and in our tests on 54 other crystals with direct gaps over 1.2 eV, it missed the refractive index measured below the gap by 3% on average."}, "notes": ["Spin–orbit coupling, which is left out, splits a partly filled f shell, and may change the gap and this spectrum markedly.", "The onsets share the error of HSE06's gap. We have no test on such magnets, and in our tests on four magnetic dioxides of actinides HSE06 missed the measured gap by 0.3 eV on average.", "The remaining notes are on the crystal's structure and ground state.", "Nearly all the compounds of Am from which the hull is built are copies of like elements' compounds, so a missing competing phase is likelier than usual.", "A partly filled 5f shell has several states in r²SCAN, and a calculation can end in one that is up to 0.1 eV per atom above the lowest, with another gap and another ranking of the magnetic orders. In our tests against measurement, r²SCAN bound trivalent americium too weakly, by about 0.8 eV for each Am atom, and tetravalent by 0.4. So it can make americium divalent where it really isn't.", "The ground state's moments on americium are the spins alone, without the orbital moments that spin–orbit coupling brings. In trivalent americium, the usual kind, the orbital moment cancels the spin, so americium may really have no moment.", "r²SCAN puts the filled 5f levels of americium too high and the empty ones too low, so the real gap may be much wider than r²SCAN's, as it was by 1.5 to 2 eV in our tests of three dioxides.", "With spin–orbit coupling a gap in r²SCAN+rVV10 is usually too narrow, so it needn't be nearer the real one than the gap without.", "r²SCAN+rVV10 can choose the wrong magnetic order, or give one to a crystal that really has none."], "caution": "Some of these results are doubtful; see the notes after them.", "structure": {"cell": {"a": 10.495}, "sites": [["Cs", "8c", 0.25, 0.25, 0.25], ["Li", "4a", 0, 0, 0], ["Am", "4b", 0.5, 0.5, 0.5], ["Cl", "24e", 0.2435, 0, 0]], "relaxed_in": "r²SCAN+rVV10", "starting_structure": "a guess, made by putting other elements into another crystal's structure, with its cell estimated from like compounds, by learned potentials and a fit to DFT's volumes"}, "values": {"refractive_index_at_long_wavelengths": 1.69, "electronic_permittivity": 2.85, "refractive_index_at_589_nm": 1.71, "abbe_number": 31, "onset_of_direct_absorption_at_1_per_μm_eV": 3.02, "onset_above_band_gap_eV": 0.07, "onset_of_direct_absorption_at_10_per_μm_eV": 6.68, "direct_absorption_at_589_nm_per_μm": 0, "efficiency_of_an_ideal_solar_cell_0.5_μm_thick_by_direct_absorption_percent": 2.2}, "ground_state": {"method": "r²SCAN+rVV10", "program": "dft", "energy_above_hull_meV_per_atom": 0, "magnetic_order": "ferromagnetic", "kind_of_order_is_decided_in_this_method": false}, "notes_on_the_results": {"notes": ["Every transition is moved up by 2.36 eV, which makes the least direct gap 2.98 eV, as in HSE06. The band gap in HSE06 is 2.95 eV, and without phonons nothing is absorbed between the two.", "The transition across r²SCAN+rVV10's least direct gap, at L, is forbidden or nearly so: its Kane energy 2|p|²/m is under 0.01 eV. No transition at that point up to 3.0 eV higher has a mean Kane energy of 1 eV.", "The polarisations' onsets lie close together: their spread, from where one reaches 1 per μm to where all do, is 0.04 eV.", "Up to 10 eV, the mean ε₂, smoothed by 0.1 eV, has 5 peaks, of which the lowest in energy and the most prominent are 0.40 at 3.1 eV, 0.23 at 5.9 eV, 1.2 at 7.3 eV and 3.2 at 9.6 eV.", "Sunlight (AM1.5G) offers 2.2 mA/cm² above the band gap of 2.95 eV, of which a film 500 nm thick on a mirror, with no reflection at its front, absorbs 0.9. With only the radiative loss of a perfect absorber with that gap, a film's efficiency would be 2.2%. That is as uncertain as the absorption near the edge.", "The shift exceeds the gap that it corrects, so the strength of the absorption near the edge is uncertain. Where that absorption is strong, the index is uncertain too, even at long wavelengths. In a magnet one shift for all transitions is crude, and those within an ion's own shell, which colour many such crystals, are missing. Its magnetic order, with its orbitals, has less symmetry than the given structure, and so adds to any difference between polarisations. Domains, or warmth, would average that part out. With Am, spin–orbit coupling could lower the edge by anything from almost nothing to about 1.2 eV, and no value from this spectrum is corrected for that. If p, d or f levels of Am form a band edge, spin–orbit coupling mixes them, which can brighten a weak or forbidden transition, though not one that parity forbids. r²SCAN+rVV10 misplaces the f levels of Am, so the transitions from or to them are unreliable.", "The order of its spins splits polarisations that the given structure makes alike, so the spread of the onsets is unsure, and the birefringence may owe something to that order.", "The remaining notes are on the crystal's structure and ground state.", "A distortion to a lower symmetry strains the crystal by up to 0.8% and shifts atoms by up to 0.02 Å, which is averaged out in the structure that is given."]}, "run_times": {"this_property": ["HSE06 single point with band energies, 2 runs (10 atoms, 3×3×3 k-mesh, bands at 3 k-points, spin-polarised): 59 s to 2.4 min each on 16 vCPUs.", "PBEsol+U single point, 2 runs (10 atoms, 2×2×2 k-mesh, spin-polarised): 7 to 9 s each on 4 vCPUs (Intel Xeon).", "PBEsol+U search for the lowest filling of the orbitals (10 atoms, 2×2×2 k-mesh, spin-polarised, light settings): 33 s on 4 vCPUs (Intel Xeon).", "r²SCAN+rVV10 single point with independent-particle optics, 2 runs (10 atoms, 5×5×5 k-mesh, spin-polarised): 73 s (1 k-point for the optics, 29 empty bands) and 15 min (64 empty bands, k·p interpolation between the k-points) on 4 vCPUs (Intel Xeon).", "Together these used 2.0 vCPU-hours."]}}